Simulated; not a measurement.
{"formula": "Y2RhSi2", "space_group": "C2/m", "property": "a calculation that gave no result", "of": {"calculation": "magnetocrystalline anisotropy", "settings": {"functional": "r2SCAN", "self-consistent": false}}, "method": {"name": "magnetocrystalline anisotropy, for the crystal as relaxed in r²SCAN", "program": "dft"}, "notes": ["The remaining notes are on the crystal's structure and ground state.", "r²SCAN can give a metal moments that are too large, or that the real one lacks, and can choose the wrong order."], "structure": {"cell": {"a": 10.628, "b": 4.199, "c": 10.064, "beta": 119.04}, "sites": [["Y", "4i", 0.0031, 0, 0.1776], ["Y", "4i", 0.1861, 0, 0.6043], ["Rh", "4i", 0.2714, 0, 0.1205], ["Si", "4i", 0.3576, 0, 0.9352], ["Si", "4i", 0.4943, 0, 0.6231]], "relaxed_in": "r²SCAN", "starting_structure": "a calculated one from the Materials Project"}, "ground_state": {"method": "r²SCAN", "program": "dft", "energy_above_hull_meV_per_atom": 0, "magnetic_order": "ferromagnetic"}, "notes_on_the_results": {"notes": ["The anisotropy is not settled, since the spins' response to spin–orbit coupling could not be solved."]}, "run_times": {"this_calculation": ["r²SCAN single point with force-theorem magnetic anisotropy, stopped by an error (10 atoms, 225 k-points, spin-polarised): 23 s on 16 vCPUs (AMD EPYC)."]}}